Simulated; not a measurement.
{"formula": "Ba5Pd2AlO11", "space_group": "Pnma", "property": "relaxed structure and formation energy", "method": {"name": "r²SCAN", "program": "dft", "known_error": "On oxides and halides in our tests, it missed measured formation enthalpies by 0.07 eV per atom and volumes by 1% on average. Its competing phases and elements may have used any of our builds. Put on one zero, their energies agreed within 0.13 meV per atom in nine of ten, but about one magnetic run in fifty ended in another state."}, "notes": ["A learned potential took the relaxation's first steps, and DFT finished it. No distortion of lower symmetry was looked for, except any that an order of spins or orbitals brings, so the crystal may be unstable against one.", "The hull is built from a list of measured and predicted phases of these elements, in the same method. Most of those were relaxed by a learned potential and then loosely by DFT, which in a few left the potential's cell as it was.", "In our tests the cohesive energies of 22 transition metals missed by 0.4 eV per atom on average, and a compound carries its elements' errors in proportion.", "The states at the Fermi level are averaged over about 0.1 eV.", "A label such as Ba1 counts that element's sites, in the structure's order.", "The formation energy is relative to bcc Ba, fcc Pd (ferromagnetic in r²SCAN, unlike the real metal; the moments lower that metal by about 10 meV per Pd atom), fcc Al and O₂ molecules.", "Our list of phases has no other structure of this formula, so none was compared.", "Without a U, r²SCAN can turn an insulating oxide or halide with moments into a metal.", "r²SCAN can give a metal moments that are too large, or that the real one lacks, and can choose the wrong order."], "caution": "Some of these results are doubtful; see the notes after them.", "structure": {"cell": {"a": 18.768, "b": 5.758, "c": 11.108}, "sites": [["Ba", "4c", 0.0284, 0.25, 0.1038], ["Ba", "4c", 0.0683, 0.25, 0.4743], ["Ba", "4c", 0.2474, 0.25, 0.8792], ["Ba", "4c", 0.3259, 0.25, 0.5536], ["Ba", "4c", 0.3627, 0.25, 0.1956], ["Pd", "4c", 0.0672, 0.25, 0.7948], ["Pd", "4c", 0.4339, 0.25, 0.7971], ["Al", "4c", 0.1897, 0.25, 0.2453], ["O", "4c", 0.1514, 0.25, 0.6896], ["O", "4c", 0.2299, 0.25, 0.1041], ["O", "4c", 0.2505, 0.25, 0.3625], ["O", "4c", 0.4084, 0.25, 0.9686], ["O", "4c", 0.4702, 0.25, 0.6234], ["O", "8d", 0.0127, 0.0218, 0.6831], ["O", "8d", 0.1022, 0.0131, 0.9033], ["O", "8d", 0.1373, 0.5016, 0.2573]], "relaxed_in": "r²SCAN", "before_relaxation": {"source": "a guess, made by putting other elements into another crystal's structure, and relaxing or resizing it with learned potentials", "space_group": "Pnma", "cell": {"a": 18.825, "b": 5.766, "c": 11.143}, "sites": [["Ba", "4c", 0.0273, 0.25, 0.1034], ["Ba", "4c", 0.0676, 0.25, 0.4768], ["Ba", "4c", 0.2435, 0.25, 0.8762], ["Ba", "4c", 0.3264, 0.25, 0.5491], ["Ba", "4c", 0.3625, 0.25, 0.1929], ["Pd", "4c", 0.0658, 0.25, 0.7939], ["Pd", "4c", 0.433, 0.25, 0.7954], ["Al", "4c", 0.1896, 0.25, 0.2437], ["O", "4c", 0.1504, 0.25, 0.6884], ["O", "4c", 0.2287, 0.25, 0.1017], ["O", "4c", 0.2508, 0.25, 0.3599], ["O", "4c", 0.4095, 0.25, 0.9667], ["O", "4c", 0.4691, 0.25, 0.6214], ["O", "8d", 0.0107, 0.0212, 0.6817], ["O", "8d", 0.1021, 0.0109, 0.8991], ["O", "8d", 0.1381, 0.5031, 0.2549]]}}, "values": {"formation_energy_eV_per_atom": -2.251, "energy_above_hull_meV_per_atom": 15, "cohesive_energy_eV_per_atom": 5.05, "band_gap_eV": 0.0, "states_at_fermi_level_per_eV_per_atom": 0.37, "unenhanced_sommerfeld_coefficient_mJ_per_K2_per_mol_of_atoms": 0.87, "density_g_per_cm3": 6.1, "volume_Å3_per_atom": 15.8, "magnetic_order": "ferromagnetic", "kind_of_order_is_decided_in_this_method": false, "net_moment_μB_per_formula_unit": 1.0, "dimensions_of_bonding": 3, "is_polar": false, "nearest_neighbours_Å": {"Al–O": 1.73, "Pd–O": 1.93, "Ba–O": 2.52}, "neighbours": {"Ba1": "11 O at 2.75 to 3.03 Å", "Ba2": "11 O (10 at 2.80 to 3.10 and 1 at 3.64 Å), 1 Al at 3.41 Å and 4 Pd (2 at 3.49, 1 at 3.56 and 1 at 3.58 Å)", "Ba3": "9 O at 2.52 to 3.18 Å", "Ba4": "9 O (8 at 2.55 to 3.11 and 1 at 3.61 Å), 1 Pd at 3.38 Å and 2 Al at 3.59 Å", "Ba5": "9 O at 2.66 to 2.89 Å", "Pd1 and Pd2": "6 O at 1.93 to 2.08 Å [PdO₆ octahedron, angles 78 to 96°]", "Al": "4 O (1 at 1.73, 1 at 1.74 and 2 at 1.76 Å) [AlO₄ tetrahedron]", "O1": "1 Pd at 1.97 Å and 5 Ba (4 at 2.77 to 2.89 and 1 at 3.61 Å)", "O2": "1 Al at 1.74 Å and 4 Ba (1 at 2.52, 1 at 2.69 and 2 at 3.11 Å)", "O3": "1 Al at 1.73 Å and 5 Ba (4 at 2.55 to 2.89 and 1 at 3.64 Å)", "O4 and O7": "1 Pd at 1.93 to 1.96 Å and 5 Ba at 2.63 to 3.18 Å", "O5 and O6": "2 Pd at 1.99 to 2.08 Å (83° apart) and 4 Ba at 2.75 to 2.94 Å", "O8": "1 Al at 1.76 Å, 1 Pd at 2.01 Å (Al–O–Pd 168°) and 4 Ba at 2.76 to 3.10 Å"}, "shortest_distances_of_other_pairs_Å": {"Pd–Pd": 2.7, "Ba–Al": 3.29, "Ba–Pd": 3.35, "Ba–Ba": 3.73, "Pd–Al": 3.74}, "lowest_mixture_of_other_formulas": [{"formula": "Ba5Pd2O9", "space_group": "P321", "share_of_atoms": 0.561, "formation_energy_eV_per_atom": -2.133, "structure_is_by_analogy": true}, {"formula": "BaAl2O4", "space_group": "P6_3", "share_of_atoms": 0.184, "formation_energy_eV_per_atom": -3.326, "structure_is_from": "the Materials Project"}, {"formula": "BaPdO3", "space_group": "P6_3cm", "share_of_atoms": 0.175, "formation_energy_eV_per_atom": -1.664, "structure_is_by_analogy": true}, {"formula": "BaO2", "space_group": "I4/mmm", "share_of_atoms": 0.079, "formation_energy_eV_per_atom": -2.087, "structure_is_from": "the Materials Project"}], "energy_above_that_mixture_meV_per_atom": 15}, "notes_on_the_results": {"notes": ["Through its 9 to 11 O, each Ba shares faces with 7 to 8 Ba, 1 to 5 Pd and 0 to 1 Al, edges with 1 to 3 Ba and 0 to 2 Al, and corners with 4 to 10 Ba, 0 to 4 Pd and 0 to 1 Al. Through its 6 O, Pd1 shares faces with 7 Ba and 1 Pd, and corners with 6 Ba. Through its 6 O, Pd2 shares faces with 7 Ba and 1 Pd, and corners with 4 Ba and 2 Al. Through its 4 O, Al shares a face with 1 Ba, edges with 6 Ba, and corners with 2 Ba and 2 Pd.", "The relaxed crystal is itself among the listed phases, one built by analogy with a form of Ba₅AlIr₂O₁₁.", "The magnetic order is undecided, since the lowest states are too close to rank with confidence.", "Its Fermi level lies about 0.1 eV below a gap of about 1.9 eV, with 4 holes between them for every 76 atoms."]}, "run_times": {"relaxation_and_ground_state": ["The learned potential PET-MAD, first guess at the structure, which DFT may not use (76 atoms): 33 s on 4 vCPUs (AMD EPYC).", "r²SCAN single point, 14 runs: from 20 s (76 atoms, 8 k-points, spin-polarised) to 3.3 min (76 atoms, 72 k-points, spin-polarised) on 16 vCPUs, summing to 20 min.", "r²SCAN relaxation (76 atoms, 36 k-points, spin-polarised, 7 steps): 4.5 min on 16 vCPUs (Intel Xeon).", "r²SCAN single point with band energies, 4 runs (76 atoms, 72 k-points, spin-polarised): from 2.2 min (bands at 10 k-points) to 5.3 min (bands at 72 k-points) on 16 vCPUs (Intel Xeon), summing to 14 min.", "Together these used 11 vCPU-hours."]}}